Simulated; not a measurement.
{"formula": "AlPSe4", "space_group": "P222", "property": "relaxed structure and formation energy", "method": {"name": "r²SCAN+rVV10", "program": "dft", "known_error": "On crystals of molecules or chains in our tests, it missed measured formation enthalpies by 0.07 eV per atom and volumes by 3% on average. Its competing phases and elements may have used any of our builds. Put on one zero, their energies agreed within 0.13 meV per atom in nine of ten, but about one magnetic run in fifty ended in another state."}, "notes": ["A learned potential took the relaxation's first steps, and DFT finished it. No distortion of lower symmetry was looked for, except any that an order of spins or orbitals brings, so the crystal may be unstable against one.", "The hull is built from a list of measured and predicted phases of these elements, in the same method. Most of those were relaxed by a learned potential and then loosely by DFT, which in a few left the potential's cell as it was.", "A label such as Al1 counts that element's sites, in the structure's order.", "The formation energy is relative to fcc Al, black P (measured enthalpies usually start from red P or else from white P, which lies higher) and trigonal Se.", "The gap in r²SCAN+rVV10 is typically 20 to 30% too narrow, by our tests."], "values": {"formation_energy_eV_per_atom": -0.44, "energy_above_hull_meV_per_atom": 31, "cohesive_energy_eV_per_atom": 3.46, "band_gap_eV": 1.83, "gap_is_direct": false, "least_direct_gap_eV": 1.89, "density_g_per_cm3": 3.66, "volume_Å3_per_atom": 28.28, "magnetic_order": "none", "dimensions_of_bonding": 1, "is_polar": false, "nearest_neighbours_Å": {"P–Se": 2.22, "Al–Se": 2.38}, "neighbours": {"Al1": "4 Se at 2.38 Å [AlSe₄ tetrahedron, angles 95 to 120°]", "Al2": "4 Se at 2.39 Å [AlSe₄ tetrahedron, angles 94 to 122°]", "P1": "4 Se at 2.23 Å", "P2": "4 Se at 2.22 Å", "Se1": "1 P at 2.23 Å and 1 Al at 2.38 Å (P–Se–Al 81°)", "Se2": "1 P at 2.22 Å and 1 Al at 2.39 Å (P–Se–Al 81°)"}, "lowest_mixture_of_other_formulas": [{"formula": "Al2Se3", "space_group": "Pnma", "share_of_atoms": 0.417, "formation_energy_eV_per_atom": -0.996, "structure_is_by_analogy": true}, {"formula": "P2Se7", "space_group": "P-1", "share_of_atoms": 0.375, "formation_energy_eV_per_atom": -0.041, "structure_is_by_analogy": true}, {"formula": "P2Se3", "space_group": "P2_1/c", "share_of_atoms": 0.208, "formation_energy_eV_per_atom": -0.069, "structure_is_by_analogy": true}], "energy_above_that_mixture_meV_per_atom": 5}, "structure": {"cell": {"a": 5.997, "b": 5.991, "c": 9.444}, "sites": [["Al", "1a", 0, 0, 0], ["Al", "1f", 0.5, 0, 0.5], ["P", "1b", 0.5, 0, 0], ["P", "1h", 0.5, 0.5, 0.5], ["Se", "4u", 0.2697, 0.2148, 0.8743], ["Se", "4u", 0.2806, 0.2711, 0.3775]], "relaxed_in": "r²SCAN+rVV10", "before_relaxation": {"source": "a calculated one from the Alexandria database", "space_group": "P222", "cell": {"a": 6.066, "b": 6.068, "c": 11.386}, "sites": [["Al", "1a", 0, 0, 0], ["Al", "1f", 0.5, 0, 0.5], ["P", "1b", 0.5, 0, 0], ["P", "1h", 0.5, 0.5, 0.5], ["Se", "4u", 0.2717, 0.2031, 0.8894], ["Se", "4u", 0.296, 0.2717, 0.39]]}}, "notes_on_the_results": {"notes": ["Through its 4 Se, each Al shares edges with 2 P. Through its 4 Se, each P shares edges with 2 Al.", "The strongest bonds, judged by their lengths, form chains, and the shortest contact between those is Se–Se at 3.61 Å.", "The crystal lies 31 meV per atom above another structure of this formula, one built by analogy with a form of AlPS₄, in space group P-42c. That structure has a formation energy of −0.471 eV per atom and 27.5 Å³ per atom, and is listed with 12 atoms in its primitive cell. On its own mesh of k-points, that structure's gap is 1.8 eV in r²SCAN+rVV10.", "The Al₂Se₃ in the mixture lies 5 meV per atom below a measured form, which is in space group Cc (COD 2310488).", "No moments survive from a start with parallel spins.", "The band gap is indirect, from the zone-boundary point k = (0.5, 0, 0) to Γ. The least direct gap lies at the zone-boundary point k = (0.5, 0, 0). Here k is in the reciprocal axes of the conventional cell."]}, "run_times": {"relaxation_and_ground_state": ["The learned potential PET-MAD, first guess at the structure, which DFT may not use (12 atoms): 11 s on 4 vCPUs (AMD EPYC).", "r²SCAN+rVV10 single point (12 atoms, 36 k-points, spin-polarised): 31 s on 4 vCPUs (Intel Xeon).", "r²SCAN+rVV10 relaxation, 3 runs (12 atoms): from 10 s (120 k-points, 2 steps) to 15 s (36 k-points, 2 steps) on 16 vCPUs, summing to 37 s.", "r²SCAN+rVV10 single point with band energies, 2 runs (12 atoms, 36 k-points): 8 s (bands at 66 k-points) and 15 s (bands at 45 k-points) on 16 vCPUs.", "r²SCAN+rVV10 single point with band energies (12 atoms, 36 k-points, bands at 10 k-points): 25 s on 4 vCPUs (Intel Xeon).", "Together these used 20 vCPU-minutes."]}}